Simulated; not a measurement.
{"formula": "Sr3MgSiN4", "space_group": "Pnna", "property": "electronic permittivity and Born charges", "method": {"name": "HSE06 perturbation theory, with the ions held, on the structure from r²SCAN", "program": "dft", "known_error": "In our tests of HSE06 on 19 crystals without moments, the electronic permittivity was typically 2% from the measured one, and at worst 35% too low."}, "notes": ["The indices and the reflectance, at normal incidence, hold well below the gap and above the vibrations, and the polarisability is by Clausius and Mossotti's relation. A single permittivity is a mean over directions, and the single index and the reflectance follow from the mean electronic permittivity. The principal indices are listed lowest first, and the birefringence is their spread.", "Tensors have x along a and y in the plane of a and b, and a Born tensor is that of the atom at its site's listed position, with a row for each direction of the field. An element's sites are numbered in the structure's order.", "The structure's stability wasn't tested in HSE06.", "The remaining notes are on the crystal's structure and ground state.", "The gap in r²SCAN is typically 20 to 30% too narrow, by our tests."], "caution": "Some of these results are doubtful; see the notes after them.", "values": {"electronic_permittivity": 4.82, "refractive_index": 2.2, "principal_refractive_indices": [2.182, 2.19, 2.214], "birefringence": 0.031, "reflectance_below_the_gap": 0.14, "electronic_polarisability_Å3_per_formula_unit": 19.1, "electronic_permittivity_tensor": [[4.8, 0, 0], [0, 4.9, 0], [0, 0, 4.76]], "born_charges_e": [{"site": "Sr1", "mean": 2.38, "tensor": [[2.72, 0, 0], [-0.11, 1.84, 0], [0, 0, 2.59]]}, {"site": "Sr2", "mean": 2.43, "tensor": [[2.33, -0.07, 0.22], [-0.13, 2.54, 0.1], [0.17, 0.1, 2.41]]}, {"site": "Mg", "mean": 1.46, "tensor": [[1.15, 0, 0], [0, 2.08, 0.06], [0, 0.08, 1.14]]}, {"site": "Si", "mean": 2.63, "tensor": [[2.68, 0.05, 0], [-0.02, 3.07, 0], [0, 0, 2.14]]}, {"site": "N1", "mean": -2.83, "tensor": [[-3.01, 0.13, -0.56], [0.3, -2.8, 0.28], [-0.56, 0.3, -2.68]]}, {"site": "N2", "mean": -2.83, "tensor": [[-2.59, 0.4, -0.35], [0.37, -3.24, 0.31], [-0.33, 0.29, -2.67]]}]}, "structure": {"cell": {"a": 5.839, "b": 10.188, "c": 9.593}, "sites": [["Sr", "4c", 0.25, 0, 0.0898], ["Sr", "8e", 0.1113, 0.1526, 0.4082], ["Mg", "4d", 0.6587, 0.25, 0.25], ["Si", "4c", 0.25, 0, 0.7664], ["N", "8e", 0.0289, 0.0793, 0.6649], ["N", "8e", 0.1221, 0.6284, 0.6353]], "relaxed_in": "r²SCAN", "starting_structure": "a guess, made by putting other elements into another crystal's structure, and relaxing or resizing it with learned potentials"}, "ground_state": {"method": "r²SCAN", "program": "dft", "energy_above_hull_meV_per_atom": 0, "magnetic_order": "none"}, "notes_on_the_results": {"notes": ["Those differ slightly, which adds to the error of any difference between the runs, and can by itself fail a check.", "The field's k-mesh was a little too coarse. So HSE06's response is corrected by two thirds of the change that r²SCAN shows from that mesh to a converged one, since HSE06's electronic permittivity changed by about that share in our tests. Uncorrected, the mean electronic permittivity is 4.80."]}, "run_times": {"this_property": ["HSE06 single point (36 atoms, 12 k-points): 80 s on 16 vCPUs (Intel Xeon).", "HSE06 DFPT permittivity and Born charges with their ground state (36 atoms, 12 k-points): 28 min on 32 vCPUs (Intel Xeon).", "r²SCAN DFPT permittivity and Born charges with their ground state (36 atoms, 12 k-points): 2.0 min on 16 vCPUs (AMD EPYC).", "r²SCAN DFPT permittivity and Born charges with their ground state (36 atoms, 45 k-points, further k-points of its own for the field's response): 1.8 min on 16 vCPUs (Intel Xeon).", "Together these used 16 vCPU-hours."]}}